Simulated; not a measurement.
{"material": "amorphous Al₆₁Zr₃₂Nb₇ oxide", "nominal_atomic_percent": {"Al": 22.34, "Nb": 2.56, "O": 63.37, "Zr": 11.72}, "how_its_cells_were_made": "The learned potential PET-MAD-S 1.6 cooled 6 melts of about 100 atoms (starting temperature 3500 to 4000 K) at 76 to 88 K/ps, with its pressure corrected to DFT's, to 45% of their starting temperature, and then to 300 K in a few ps. VASP, in r²SCAN+rVV10 without spin, then relaxed each glass's atoms and volume at 0 K. Springs kept the hot anions from pairing. So fast a quench leaves more disorder than a real glass has, and the composition may really crystallise or unmix.", "cell": "Number 5 of 6. One cell's values scatter about the glass's.", "atoms_in_the_cell": {"Al": 23, "Nb": 3, "O": 66, "Zr": 12}, "structure": {"method": "A learned potential's quench, last relaxed in r²SCAN+rVV10 by our DFT code.", "cubic_cell_side_angstrom": 10.719, "positions_angstrom": {"Al": [[6.57, 4.03, 3.43], [3.58, 5.13, 5.84], [10.65, 1.96, 7.62], [9.23, 3.67, 1.63], [6.11, 6.13, 7.28], [6.0, 7.17, 10.17], [10.12, 10.55, 10.03], [3.89, 8.33, 7.92], [8.52, 7.15, 8.64], [10.08, 0.55, 4.96], [2.84, 9.69, 3.05], [5.2, 3.09, 5.92], [8.27, 3.12, 5.87], [8.42, 1.5, 3.09], [0.51, 0.96, 2.4], [2.59, 6.49, 3.34], [2.0, 10.59, 8.86], [1.77, 9.46, 6.03], [7.37, 9.91, 9.73], [8.72, 6.42, 1.07], [7.67, 6.24, 4.63], [10.62, 5.67, 3.74], [9.13, 9.84, 7.17]], "Nb": [[6.14, 9.23, 5.32], [0.64, 4.49, 6.89], [5.94, 1.99, 8.34]], "O": [[9.26, 7.99, 1.93], [9.4, 10.5, 3.39], [0.69, 9.34, 9.41], [3.48, 3.47, 5.3], [3.56, 5.74, 1.95], [0.84, 1.24, 4.29], [4.0, 10.49, 1.96], [8.72, 10.53, 8.73], [0.08, 9.43, 5.42], [9.66, 5.29, 2.26], [7.18, 8.17, 9.2], [6.72, 7.07, 5.89], [3.79, 6.23, 4.58], [6.02, 0.24, 9.06], [9.39, 3.27, 7.25], [1.59, 4.87, 3.27], [7.03, 7.23, 1.03], [6.4, 8.46, 3.46], [4.52, 7.55, 0.41], [8.7, 10.0, 0.29], [0.51, 3.52, 8.73], [1.98, 6.62, 9.75], [10.15, 3.45, 0.14], [9.41, 6.56, 10.09], [6.82, 2.79, 6.81], [3.49, 9.49, 9.16], [6.51, 5.79, 3.26], [1.15, 9.88, 2.6], [5.42, 1.58, 0.74], [9.87, 2.2, 2.43], [9.26, 6.92, 4.34], [4.95, 3.09, 9.38], [5.93, 2.68, 4.38], [2.8, 10.09, 4.77], [7.76, 9.76, 6.05], [8.04, 4.71, 0.44], [10.59, 4.74, 5.24], [7.57, 5.7, 8.23], [2.08, 0.12, 7.09], [7.78, 4.48, 4.86], [10.33, 5.76, 7.94], [2.81, 1.03, 9.99], [7.52, 2.82, 9.45], [4.55, 1.77, 6.96], [6.2, 9.6, 0.42], [0.44, 1.02, 9.0], [7.12, 0.45, 2.56], [1.2, 2.62, 6.54], [8.73, 1.81, 4.81], [2.18, 8.14, 7.19], [5.1, 3.6, 2.22], [7.6, 3.07, 2.3], [3.41, 1.8, 3.54], [1.0, 7.17, 3.66], [9.57, 8.2, 7.71], [4.92, 6.95, 8.45], [5.55, 5.36, 10.48], [3.44, 8.06, 2.9], [2.24, 5.42, 6.94], [0.21, 0.69, 0.62], [9.96, 0.62, 6.7], [5.15, 4.81, 6.61], [5.46, 0.0, 4.55], [4.84, 8.96, 6.6], [2.69, 3.92, 0.33], [1.68, 2.21, 1.81]], "Zr": [[9.17, 4.31, 9.28], [5.26, 1.35, 2.84], [2.58, 1.5, 5.43], [0.74, 7.49, 8.56], [2.93, 3.61, 2.47], [5.21, 7.13, 2.35], [1.23, 2.37, 10.52], [6.26, 3.53, 0.3], [7.65, 9.32, 1.84], [10.38, 8.63, 3.51], [4.45, 10.65, 10.72], [3.5, 5.72, 10.61]]}}, "density": {"method": "The volume that VASP's r²SCAN+rVV10 gave after the learned potential's quench.", "known_error": "It was 4% from the measured density (root mean square) in 45 oxide glasses and dense films.", "g_per_cm3": 4.11}, "thermal_conductivity": {"method": "Calculated by the harmonic theory of Allen and Feldman, in r²SCAN+rVV10 without spin, by our plane-wave PAW DFT code. That relaxed the cell's atoms again at its volume, to 0.003 eV/Å, and found its force constants by perturbation theory, at 500 eV and Γ. They were interpolated to 4×4×4 wavevectors, with the long-ranged forces of the Born charges. A mode's diffusivity sums its couplings to the others by the heat flux, and we gave that sum's delta function a Gaussian's standard deviation of 1.3 meV, which is four spacings of the lower half of the modes. The modes have Bose–Einstein statistics, and the structure is frozen at every temperature. Anharmonicity, the long free paths of sound waves, any electrons' heat and a film's interfaces are left out.", "known_error": "It usually reads low, and it failed its check on films. For about 55 bulk oxide glasses at room temperature, it gave a median 0.8 of the measured value, and 0.65 to 1.1 for eight in ten. About a quarter of those were measured as diffusivities, which we multiplied by our own heat capacities. For 19 oxide and nitride films the median was 0.8 too, but that range was 0.5 to 1.6, and it predicted the changes between one laboratory's films no better than assuming none. In–Zn and In–Ga–Zn oxides read 0.45 to 0.75, and no oxide of Hf or Zr could be checked. Other temperatures are nearly unchecked, and the cold values can be much lower still, as Si₃N₄'s was at 100 K.", "at_300_k_w_per_m_k": 1.14, "along_x_y_and_z_at_300_k_w_per_m_k": [1.14, 1.16, 1.13], "by_temperature_w_per_m_k": {"100 K": 0.491, "150 K": 0.732, "200 K": 0.912, "250 K": 1.04, "300 K": 1.14, "400 K": 1.26, "500 K": 1.34, "600 K": 1.38}}, "dielectric_response": {"method": "Perturbation theory in r²SCAN+rVV10 by our DFT code, on a shifted 2×2×2 mesh, with the ions' part from the harmonic modes at Γ. One soft mode can dominate that part in a cell.", "known_error": "These weren't themselves checked against measurements. In 356 oxide cells both constants were a median 2% above those of a method in VASP, whose static constant erred by about 25% against measured oxides. That one was 1.6 to 1.8 times too high for five of nine films with much La or Zr, and only 0.4 to 0.6 of the four highest measured constants, those of Nb₂O₅, SrTa₂O₆, LaLuO₃ and a bismuth borate.", "electronic_dielectric_constant": 3.6, "static_dielectric_constant": 13.3, "mean_born_charges_e": {"Al": 2.95, "Nb": 5.09, "O": -2.16, "Zr": 4.95}}, "run_times": ["r²SCAN+rVV10 relaxation, perturbation theory with a field and Allen–Feldman sums in our DFT code (104 atoms): 522 s on 16 vCPUs (AMD EPYC)."]}